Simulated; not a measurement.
{"formula": "C12H6N4O2Zn", "space_group": "Pc", "property": "relaxed structure and formation energy", "method": {"name": "r²SCAN+rVV10", "program": "dft", "known_error": "On molecular and organic crystals with hydrogen in our tests, none with a Hubbard U, it put 14 formation energies 0.1 eV per atom below their measured enthalpies, and made volumes 5% too small, on average. Its competing phases and elements may have used one too. Put on one zero, their energies agreed within 0.13 meV per atom in nine of ten, but about one magnetic run in fifty ended in another state."}, "notes": ["The hull is built from a list of measured and predicted phases of these elements, in the same method. Most of those were relaxed by a learned potential and then loosely by DFT, which in a few left the potential's cell as it was.", "The formation energy leaves out zero-point energy, which matters with so much hydrogen.", "An organic compound can lie far above the hull and still keep, since its bonds change only over high barriers.", "The groups are judged by their atoms' distances, and leave out bonds to metals.", "A label such as C1 counts that element's sites, in the structure's order.", "The formation energy is relative to hcp Zn, graphite, O₂ molecules, N₂ molecules and H₂ molecules.", "Our list of phases has no other structure of this formula, so none was compared.", "The gap in r²SCAN+rVV10 is typically 20 to 30% too narrow, by our tests."], "structure": {"cell": {"a": 4.766, "b": 10.628, "c": 10.413, "beta": 100.11}, "sites": [["Zn", "2a", -0.0048, 0.1453, -0.0009], ["C", "2a", 0.0223, 0.041, 0.7297], ["C", "2a", 0.0879, 0.7317, 0.2223], ["C", "2a", 0.1439, 0.5015, 0.2208], ["C", "2a", 0.1538, 0.1503, 0.6805], ["C", "2a", 0.2046, 0.3774, 0.6764], ["C", "2a", 0.2509, 0.3965, 0.1707], ["C", "2a", 0.3404, 0.1382, 0.5892], ["C", "2a", 0.3864, 0.6348, 0.0817], ["C", "2a", 0.4247, 0.4079, 0.0743], ["C", "2a", 0.4509, 0.2434, 0.5403], ["C", "2a", 0.4966, 0.475, 0.5332], ["C", "2a", 0.5352, 0.2932, 0.0195], ["O", "2a", 0.398, 0.1908, 0.0115], ["O", "2a", 0.7757, 0.301, 0.9837], ["N", "2a", 0.8126, 0.0776, 0.3524], ["N", "2a", 0.83, 0.1407, 0.2488], ["N", "2a", 0.9311, 0.0364, 0.8442], ["N", "2a", 0.9605, 0.0691, 0.1692], ["H", "2a", 0.0107, 0.4934, 0.2949], ["H", "2a", 0.2059, 0.3041, 0.2061], ["H", "2a", 0.3986, 0.0457, 0.5583], ["H", "2a", 0.5924, 0.233, 0.4701], ["H", "2a", 0.6355, 0.4672, 0.4616], ["H", "2a", 0.9368, 0.2796, 0.788]], "relaxed_in": "r²SCAN+rVV10", "before_relaxation": {"source": "a measured one from the Crystallography Open Database", "space_group": "Pc", "cell": {"a": 4.818, "b": 10.713, "c": 10.549, "beta": 97.39}, "sites": [["Zn", "2a", 0, 0.1426, 0], ["C", "2a", 0.0249, 0.0436, 0.7295], ["C", "2a", 0.0869, 0.7295, 0.2215], ["C", "2a", 0.1386, 0.5, 0.2216], ["C", "2a", 0.1536, 0.1549, 0.6787], ["C", "2a", 0.2027, 0.3795, 0.6756], ["C", "2a", 0.246, 0.3956, 0.1719], ["C", "2a", 0.3433, 0.1447, 0.587], ["C", "2a", 0.3853, 0.6303, 0.0808], ["C", "2a", 0.4228, 0.4049, 0.0763], ["C", "2a", 0.453, 0.2486, 0.5395], ["C", "2a", 0.4966, 0.4797, 0.5329], ["C", "2a", 0.538, 0.2896, 0.0218], ["O", "2a", 0.3981, 0.1899, 0.0137], ["O", "2a", 0.779, 0.2956, 0.9887], ["N", "2a", 0.8224, 0.076, 0.3542], ["N", "2a", 0.8342, 0.1365, 0.2491], ["N", "2a", 0.9414, 0.0372, 0.8447], ["N", "2a", 0.9604, 0.0627, 0.1674], ["H", "2a", 0.0234, 0.4925, 0.2855], ["H", "2a", 0.2016, 0.3174, 0.2017], ["H", "2a", 0.3925, 0.0663, 0.5592], ["H", "2a", 0.5751, 0.2403, 0.4786], ["H", "2a", 0.6198, 0.4743, 0.4721], ["H", "2a", 0.963, 0.277, 0.7818]]}}, "values": {"formation_energy_eV_per_atom": -0.132, "energy_above_hull_meV_per_atom": 232, "cohesive_energy_eV_per_atom": 5.46, "band_gap_eV": 2.48, "gap_is_direct": false, "least_direct_gap_eV": 2.5, "density_g_per_cm3": 1.94, "volume_Å3_per_atom": 10.39, "magnetic_order": "none", "covalent_groups_of_non_metals_per_formula_unit": {"C12H6N4O2": 1}, "dimensions_of_bonding": 3, "is_polar": true, "nearest_neighbours_Å": {"C–H": 1.08, "C–O": 1.27, "N–N": 1.29, "C–N": 1.34, "C–C": 1.37, "Zn–O": 1.95}, "neighbours": {"Zn": "2 O at 1.95 and 1.96 Å and 2 N at 1.97 and 1.98 Å [ZnO₂N₂ tetrahedron, angles 102 to 118°]", "C1": "2 N at 1.34 Å and 1 C at 1.45 Å", "C2, C3, C6, C7, C10 and C11": "1 H at 1.08 to 1.09 Å and 2 C at 1.37 to 1.42 Å (C–C–C 120 to 121°)", "C4, C5, C8 and C9": "3 C at 1.38 to 1.48 Å", "C12": "2 O at 1.27 Å (121° apart) and 1 C at 1.48 Å", "O1 and O2": "1 C at 1.27 Å and 1 Zn at 1.95 to 1.96 Å (C–O–Zn 115 to 135°)", "N1 and N2": "2 N at 1.29 to 1.35 Å (109° apart)", "N3 and N4": "1 C at 1.34 Å, 1 N at 1.35 Å (C–N–N 107°) and 1 Zn at 1.97 to 1.98 Å", "H1, H2, H3, H4, H5 and H6": "1 C at 1.08 to 1.09 Å"}, "lowest_mixture_of_other_formulas": [{"formula": "C", "share_of_atoms": 0.4}, {"formula": "C3H6N6", "space_group": "P2_1/c", "share_of_atoms": 0.3, "formation_energy_eV_per_atom": -0.23}, {"formula": "NH4CH2O2N", "space_group": "Ibam", "share_of_atoms": 0.22, "formation_energy_eV_per_atom": -0.731, "structure_is_from": "the Materials Project"}, {"formula": "ZnO", "space_group": "P6_3mc", "share_of_atoms": 0.08, "formation_energy_eV_per_atom": -1.665, "structure_is_from": "the Materials Project"}], "energy_above_that_mixture_meV_per_atom": 232}, "measured": ["Measured at an unlisted temperature: a = 4.818 Å, b = 10.713 Å, c = 10.549 Å and β = 97.39° (Chen et al., CrystEngComm, 2016; COD 7225867). The relaxed volume is 3.8% smaller. In the measured cell, the relaxed fractional coordinates put every atom but H within 0.08 Å of its measured place, and every H within 0.23 Å. A measured place of H is often rough, above all where it was found with X-rays, which hardly see H and put it too near the atom that it is bonded to."], "notes_on_the_results": {"notes": ["DFT reaches this structure both by itself and after a learned potential has taken the relaxation's first steps. No distortion of lower symmetry was looked for, except any that an order of spins or orbitals brings, so the crystal may be unstable against one.", "No moments survive from a start with parallel spins.", "The band gap is indirect, from the zone-boundary point k = (0.5, 0, 0) to the zone-boundary point k = (0.5, 0.5, 0). At their nearest, the two edges' k-points lie 0.30 Å⁻¹ apart. The least direct gap lies at the zone-boundary point k = (0.5, 0.5, 0). Here k is in the reciprocal axes of the conventional cell."]}, "run_times": {"relaxation_and_ground_state": ["The learned potential PET-MAD, first guess at the structure, which DFT may not use (50 atoms): 33 s on 4 vCPUs (AMD EPYC).", "r²SCAN+rVV10 single point, 3 runs (50 atoms): from 19 s (20 k-points, spin-polarised) to 27 s (84 k-points) on 16 vCPUs (AMD EPYC), summing to 66 s.", "r²SCAN+rVV10 relaxation, 2 runs (50 atoms, 10 steps): 29 s (12 k-points) and 31 s (20 k-points) on 16 vCPUs (AMD EPYC).", "r²SCAN+rVV10 single point with band energies, 2 runs (50 atoms, 20 k-points): 31 s (bands at 50 k-points) and 36 s (bands at 67 k-points) on 16 vCPUs (AMD EPYC).", "Together these used 54 vCPU-minutes."]}}